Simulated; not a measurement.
{"formula": "Y3AuC2", "space_group": "P6_3/mmc", "property": "plasma frequency and Fermi velocity", "method": {"name": "r²SCAN", "program": "The DFT code and BoltzTraP2 26.3.1", "known_error": "In our tests on 28 metals, its plasma frequencies missed the measured ones by 13% in the median and were mostly too high, most of all in the magnets Fe and FeSn, at 1.7 and 2.6 times the measured."}, "notes": ["BoltzTraP2 interpolated the bands from 3192 irreducible k-points. The sums over the Fermi surface are at 300 K, without spin–orbit coupling. The plasma frequency is Drude's, unscreened. All electrons are taken to have one mean free path λ, which isn't calculated. Correlations that make electrons heavier are left out."], "caution": "Some of these results are doubtful; see the notes after them.", "structure": {"cell": {"a": 3.654, "c": 20.132}, "sites": [["Y", "2a", 0, 0, 0], ["Y", "4f", "1/3", "2/3", 0.1361], ["Au", "2b", 0, 0, 0.25], ["C", "4f", "1/3", "2/3", 0.5785]], "relaxed_in": "r²SCAN", "starting_structure": "a calculated one from the Open Quantum Materials Database"}, "values": {"plasma_frequency_eV": 0.63, "rms_fermi_velocity_1e5_m_per_s": 2.17, "resistivity_times_mean_free_path_1e-16_ohm_m2": 306, "lowest_plasma_frequency_eV": 0.37, "highest_plasma_frequency_eV": 0.73, "resistivity_times_mean_free_path_along_best_axis_1e-16_ohm_m2": 235, "resistivity_times_mean_free_path_along_worst_axis_1e-16_ohm_m2": 786}, "ground_state": {"method": "r²SCAN", "program": "dft", "energy_above_hull_meV_per_atom": 72, "magnetic_order": "none"}, "notes_on_the_results": {"notes": ["The plasma frequency is 0.73 eV in the ab plane and 0.37 along c, with a root mean square of 0.63. On their own k-mesh, these sums have 0.063 states per eV and atom at the Fermi level.", "The resistivity times λ is 235 × 10⁻¹⁶ Ω m² in the ab plane and 786 along c, with a harmonic mean of 306.", "In this method it has few carriers, whose number rests on a slight overlap of the bands, so these figures are only rough.", "The remaining notes are on the crystal's structure and ground state.", "The ground state's bands, in r²SCAN, touch or overlap only slightly, and that functional can close a real gap."]}, "run_times": {"this_property": ["r²SCAN single point with band energies (12 atoms, 242 k-points, bands at 42 k-points): 31 s on 4 vCPUs (Intel Xeon).", "r²SCAN single point with band energies, 11 runs (12 atoms, 242 k-points): from 7 s (bands at 111 k-points) to 64 s (bands at 1,170 k-points) on 16 vCPUs, summing to 3.6 min.", "BoltzTraP2, band interpolation and Boltzmann transport, 5 runs (12 atoms, 6 bands): from 3 s (42 irreducible k-points) to 12 s (1,170 irreducible k-points) on 4 vCPUs (AMD EPYC), summing to 25 s.", "BoltzTraP2, band interpolation and Boltzmann transport (12 atoms, 6 bands, 3,192 irreducible k-points): 61 s on 32 vCPUs (Intel Xeon).", "Together these used 94 vCPU-minutes."]}}